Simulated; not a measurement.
{"formula": "HfMn3Rh4", "space_group": "Im-3m", "property": "magnetic ground state among collinear orders", "method": {"name": "r²SCAN", "program": "dft", "known_error": "On metals of V to Ni other than oxides and halides in our tests, it told rightly whether a magnet has a net moment or is an antiferromagnet in 82 of 96, made strong magnets' net moments 14% too large on average, and gave moments to 13 of 22 that have no magnetic order. Its competing phases and elements may have used any of our builds. Put on one zero, their energies agreed within 0.13 meV per atom in nine of ten, but about one magnetic run in fifty ended in another state."}, "notes": ["The moments are spins alone, and a site's is that within a sphere whose radius is about 0.4 of its atom's shortest bond.", "The values with spin–orbit coupling rest on a further run, with no atom moved and the spins started along c. All the others leave it out.", "The polarisation is averaged over about 0.1 eV.", "Moments that are too large can reverse the polarisation's sign, as they do in iron.", "In our tests r²SCAN made most magnetic metals' net moments too large, a few by over half. A weak moment can be several times too large, and even a large one may not be real.", "r²SCAN's large moments on Mn made several metals' volumes over 5% too large in our tests."], "caution": "Some of these results are doubtful; see the notes after them.", "values": {"magnetic_order": "ferromagnetic", "kind_of_order_is_decided_in_this_method": true, "net_moment_μB_per_formula_unit": 13.61, "magnetisation_T": 1.34, "site_moments_μB": {"Hf": -0.18, "Mn": 3.94, "Rh": 0.53}, "spin_polarisation_at_fermi_level_percent": 58, "with_spin_orbit": {"sizes_of_spin_moments_μB": {"Hf": 0.17, "Mn": 3.93, "Rh": 0.52}, "net_spin_moment_μB_per_formula_unit": 13.47}, "without_it_on_the_same_k_points": {"sizes_of_spin_moments_μB": {"Hf": 0.18, "Mn": 3.93, "Rh": 0.52}, "net_spin_moment_μB_per_formula_unit": 13.48}, "list_of_orders": [{"order": "parallel spins", "energy_meV_per_magnetic_atom": 0}, {"order": "spins opposed in 1/6 of the Mn–Mn pairs at 3.09 Å and 1/3 at 4.38 Å", "energy_meV_per_magnetic_atom": 63}, {"order": "spins opposed in 1/3 of the Mn–Mn pairs at 3.09 Å and half at 4.38 Å", "energy_meV_per_magnetic_atom": 70}, {"order": "spins opposed in 2/3 of the Mn–Mn pairs at 3.09 Å and 2/3 at 4.38 Å", "energy_meV_per_magnetic_atom": 102}, {"order": "spins opposed in all of the Mn–Mn pairs at 3.09 Å and none at 4.38 Å", "energy_meV_per_magnetic_atom": 133}]}, "structure": {"cell": {"a": 6.187}, "sites": [["Hf", "2a", 0, 0, 0], ["Mn", "6b", 0, 0.5, 0.5], ["Rh", "8c", 0.25, 0.25, 0.25]], "relaxed_in": "r²SCAN", "starting_structure": "a calculated one from the Alexandria database"}, "ground_state": {"method": "r²SCAN", "program": "dft", "energy_above_hull_meV_per_atom": 9}, "notes_on_the_results": {"notes": ["By their coarse meshes of k-points, the list's energies can be several meV off.", "The crystal lies 9 meV per atom above another structure of this formula, one from our own calculations in space group Cmmm.", "This is the lowest state found from seven collinear starts. The list's distances and energies, per Mn, are from rougher runs with fewer k-points, on the structure relaxed from parallel spins. With the two compared states relaxed and with the full k-points, the best other state of short period (spins opposed in 1/3 of the pairs at 3.09 Å and half at 4.38 Å) lies 62 meV per Mn higher. An order that turns over less often, as with two layers up and two down, or unevenly, as with one spin in four, lies closer to parallel spins, at +56 meV per Mn with the full k-points, but isn't counted as the best other state. The list leaves out further states, from +129 up."]}}